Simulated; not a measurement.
{"formula": "PbTmCuSe3", "space_group": "Pnma", "property": "band gap", "method": {"name": "HSE06, without phonons or spin–orbit coupling, but for the values that name the coupling", "program": "Our DFT code (and our DFT code for the ground state's spin–orbit coupling)", "known_error": "In our tests on 56 compounds of Tl, Pb or Bi, HSE06 without spin–orbit coupling missed the measured gap by 0.5 eV on average, and was usually too wide."}, "notes": ["HSE06's band edges were sought on its k-mesh, at points where the ground state's bands lie at or near their edges, and where its own levels pointed to a narrower gap. So a place that symmetry doesn't fix is usually taken from those bands, and is only rough.", "Real 4f levels can lie within the gap, and absorb light below it.", "In our tests on 16 gaps under 4 eV, HSE06 with the coupling was 0.2 eV narrower than measured on average, and it can be 1 eV narrower in an ionic crystal.", "Coordinates of k are in the reciprocal axes of the conventional cell.", "The remaining notes are on the crystal's structure and ground state.", "Tm is calculated as trivalent, with its 4f electrons held in the core, so their moment and levels are left out. Its PAW file is pslibrary's, regenerated with an added f projector that was set by agreement with VASP.", "Tm's empty 4f level may really lie below the conduction band, and narrow the gap."], "values": {"band_gap_eV": 1.96, "gap_type": "indirect", "valence_top_at": "Γ", "conduction_bottom_at": "near k = (0, 0.36, 0)", "least_direct_gap_eV": 2.15, "least_direct_gap_at": "Γ", "band_gap_with_spin_orbit_eV": 1.57, "least_direct_gap_with_spin_orbit_eV": 1.86}, "structure": {"cell": {"a": 10.488, "b": 4.024, "c": 13.531}, "sites": [["Pb", "4c", 0.2254, 0.25, 0.0044], ["Tm", "4c", 0.4809, 0.25, 0.244], ["Cu", "4c", 0.2627, 0.25, 0.7207], ["Se", "4c", 0.0834, 0.25, 0.6084], ["Se", "4c", 0.2341, 0.25, 0.3286], ["Se", "4c", 0.454, 0.25, 0.6161]], "relaxed_in": "r²SCAN", "starting_structure": "a calculated one from the Materials Project"}, "ground_state": {"method": "r²SCAN", "program": "Our DFT code, and our DFT code for spin–orbit coupling", "energy_above_hull_meV_per_atom": 0, "band_gap_eV": 1.42, "band_gap_with_spin_orbit_eV": 1.03, "magnetic_order_without_4f_moments": "none"}, "notes_on_the_results": {"notes": ["The gap with spin–orbit coupling is HSE06's, less the 0.39 eV that the coupling takes from the gap in r²SCAN on this structure. That is only an estimate. The least direct gap with it is estimated in the same way. HSE06 itself wasn't run with the coupling, which the build that ran it can't add with 4f electrons in the core.", "The remaining notes are on the crystal's structure and ground state.", "The earlier builds can't add it with PAW files that hold 4f electrons in the core. The two runs' gaps are 1.01 eV with the coupling and 1.40 eV without it, and the gap that is given adds that change to the ground state's own."]}, "run_times": {"this_property": ["Our DFT code, HSE06 single point with band energies (24 atoms, 32 k-points, bands at 1 k-point): 5.3 min on 32 vCPUs (AMD EPYC)."]}}